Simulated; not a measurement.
{"solid": "RuSi", "about": "A candidate conductor for atomic layer deposition. It was relaxed from a database's structure, with no shaking. No other forms were searched, so this needn't be the lowest or the usual one.", "method": "Plane-wave PAW DFT, with no Hubbard U or spin–orbit coupling. rev-vdW-DF2 made the structures, and the other functionals are single points on those. Each energy had a search for lower electronic states, and is extrapolated to no smearing. optB88-vdW is close kin to rev-vdW-DF2, so their agreement shows little, and RPBE has no dispersion, which leaves layered and molecular crystals strained or unbound. Every functional's thermal terms come from rev-vdW-DF2's harmonic phonons (by phonopy), at a fixed volume, with no electronic, magnetic or configurational entropy. Melting, sublimation and other changes of phase are ignored.", "lab_check": "Against 26 measured enthalpies of formation of silicides and aluminides, the mean absolute error was 0.032 eV an atom (5.9% of the mean size) in rev-vdW-DF2, 0.046 (8.6%) in r²SCAN+rVV10, 0.049 (9.1%) in optB88-vdW and 0.026 (4.8%) in RPBE. In rev-vdW-DF2, 226 differences between them of over 0.1 eV an atom (0.29 on average) were 15% off, and 100% had the right sign. So rev-vdW-DF2 met our pass mark (0.07 eV an atom and 15%, with differences under 50% off and 85% right in sign). Other solids weren't checked.", "formation_in_eV_an_atom": {"from": "solid Ru and solid Si", "static_energy": {"rev-vdW-DF2": -0.578, "r²SCAN+rVV10": -0.662, "optB88-vdW": -0.477, "RPBE": -0.604}, "agreement_on_that": "The methods agree on the sign, and range over 0.19 eV an atom, or 32% of their mean.", "enthalpy_at_298_K": {"rev-vdW-DF2": -0.58, "r²SCAN+rVV10": -0.665, "optB88-vdW": -0.479, "RPBE": -0.607}, "free_energy_at_200_°C": {"rev-vdW-DF2": -0.584, "r²SCAN+rVV10": -0.668, "optB88-vdW": -0.483, "RPBE": -0.61}, "free_energy_at_300_°C": {"rev-vdW-DF2": -0.585, "r²SCAN+rVV10": -0.669, "optB88-vdW": -0.484, "RPBE": -0.611}, "free_energy_at_400_°C": {"rev-vdW-DF2": -0.585, "r²SCAN+rVV10": -0.67, "optB88-vdW": -0.485, "RPBE": -0.612}}, "in_rev-vdW-DF2": {"space_group": "Pm-3m (221)", "volume_in_Å³_an_atom": 12.59, "shortest_distances_in_Å": {"Ru–Ru": 2.931, "Ru–Si": 2.538, "Si–Si": 2.931}, "structure": {"cell": {"a_Å": 2.931, "b_Å": 2.931, "c_Å": 2.931, "alpha": 90.0, "beta": 90.0, "gamma": 90.0}, "fractional_positions": "Si 0.5000 0.5000 0.5000; Ru 0.0000 0.0000 0.0000"}, "phonons": {"atoms_in_the_supercell": 70, "highest_in_cm⁻¹_with_no_LO–TO_splitting": 460, "zero_point_energy_in_eV_an_atom": 0.044, "entropy_at_298_K_in_J/K_a_mole_of_formula_units": 48.9}}, "relaxed_in_each_other_functional": {"r²SCAN+rVV10": {"volume_changes_by_percent": -2.3}, "optB88-vdW": {"volume_changes_by_percent": 1.5}, "RPBE": {"volume_changes_by_percent": 1.9}}, "run_times": ["rev-vdW-DF2 relaxation of a crystal (2 atoms): 3 s on 16 vCPUs (AMD EPYC).", "rev-vdW-DF2 single point, with a search for lower electronic states (2 atoms): 6 s on 16 vCPUs (AMD EPYC).", "r²SCAN+rVV10 single point, with a search for lower electronic states (2 atoms): 8 s on 16 vCPUs (AMD EPYC).", "optB88-vdW single point, with a search for lower electronic states (2 atoms): 8 s on 16 vCPUs (AMD EPYC).", "RPBE single point, with a search for lower electronic states (2 atoms): 6 s on 16 vCPUs (AMD EPYC).", "rev-vdW-DF2 forces for phonopy's finite displacements, in the DFT code (70 atoms): 134 s on 16 vCPUs (AMD EPYC).", "r²SCAN+rVV10 relaxation of a crystal (2 atoms): 5 s on 16 vCPUs (AMD EPYC).", "optB88-vdW relaxation of a crystal (2 atoms): 4 s on 16 vCPUs (AMD EPYC).", "RPBE relaxation of a crystal (2 atoms): 4 s on 16 vCPUs (AMD EPYC)."]}